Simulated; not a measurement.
{"formula": "PtSbS", "space_group": "Pca2_1", "property": "electric field gradients and quadrupole couplings", "method": {"name": "r²SCAN", "program": "dft", "known_error": "In our tests on 74 crystals, 83 quadrupole couplings of various elements lay typically 10% from the measured ones, and within 25% four times in five, though small ones can be far off."}, "notes": ["The gradients are for atoms at rest. Vzz is the tensor's principal value of largest size. A coupling is the size of eQVzz/h, for the isotope's tabulated quadrupole moment Q (Stone, IAEA, INDC(NDS)-0833, 2021).", "Spin–orbit coupling is left out, which can move the gradients at and beside Pt and Sb. In our tests it moved some heavy elements' by next to nothing, and Bi's in Bi₂Se₃ by over half."], "caution": "Some of these results are doubtful; see the notes after them.", "values": {"sites": {"Pt": {"Vzz_1e21_V_per_m2": null}, "Sb": {"Vzz_1e21_V_per_m2": 25.1, "asymmetry": 0.33, "Vzz_axis": "towards a neighbouring S", "isotope": "121Sb", "quadrupole_coupling_size_MHz": 329, "highest_NQR_line_MHz": 96.7}, "S": {"Vzz_1e21_V_per_m2": -9.88, "asymmetry": 0.41, "isotope": "33S", "quadrupole_coupling_size_MHz": 16.6, "highest_NQR_line_MHz": 8.51}}}, "structure": {"cell": {"a": 6.131, "b": 6.088, "c": 6.715}, "sites": [["Pt", "4a", -0.0093, 0.2431, 0], ["Sb", "4a", 0.1093, 0.6332, 0.1297], ["S", "4a", 0.1363, 0.1258, 0.4336]], "relaxed_in": "r²SCAN", "starting_structure": "a calculated one from the Alexandria database"}, "ground_state": {"method": "r²SCAN", "program": "dft", "energy_above_hull_meV_per_atom": 37, "magnetic_order": "none"}, "notes_on_the_results": {"notes": ["In 10²¹ V/m², Vzz comes out as +11.2 (asymmetry 0.37) at Pt. That isn't given as a value, since it's what is left of large parts that cancel, on which our codes have disagreed.", "By Löwdin's projections, Sb's p orbital along the axis of Vzz holds 0.80 electrons, and the two across it 1.09 each on average. These counts move charge from anions to cations, so they compare only between sites with like neighbours, and to about 0.03 electron. In our tests such counts followed large changes of a gradient, but not always those of about 10%.", "At S, a coarser mesh of k-points may change the gradient by up to a quarter, or by 0.04 × 10²¹ V/m² where it is small.", "The remaining notes are on the crystal's structure and ground state.", "Another structure of this formula, one from the Materials Project in space group P2_13, lies 8 meV per atom below the crystal."]}, "run_times": {"this_property": ["r²SCAN single point with electric field gradients (12 atoms, 784 k-points): 20 s on 16 vCPUs (Intel Xeon).", "r²SCAN single point with electric field gradients (12 atoms, 320 k-points): 70 s on 4 vCPUs (Intel Xeon).", "r²SCAN single point (12 atoms, 320 k-points): 2.0 min on 4 vCPUs (Intel Xeon).", "Together these used 18 vCPU-minutes."]}}